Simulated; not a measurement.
{"formula": "TaCoGe", "space_group": "Pnma", "property": "relaxed structure and formation energy", "method": {"name": "r²SCAN", "program": "dft", "known_error": "On alloys and other crystals with few anions or none in our tests, it missed measured formation enthalpies by 0.05 eV per atom and volumes by 1.5% on average. Its competing phases and elements may have used one too. Put on one zero, their energies agreed within 0.13 meV per atom in nine of ten, but about one magnetic run in fifty ended in another state."}, "notes": ["A learned potential took the relaxation's first steps, and DFT finished it. No distortion of lower symmetry was looked for, except any that an order of spins or orbitals brings, so the crystal may be unstable against one.", "The values with spin–orbit coupling rest on a further run, with no atom moved. All the others leave it out.", "The hull is built from a list of measured and predicted phases of these elements, in the same method. Most of those were relaxed by a learned potential and then loosely by DFT, which in a few left the potential's cell as it was.", "In our tests the cohesive energies of 22 transition metals missed by 0.4 eV per atom on average, and a compound carries its elements' errors in proportion.", "The states at the Fermi level are averaged over about 0.1 eV.", "The formation energy is relative to bcc Ta, ferromagnetic fcc Co (lower in r²SCAN than its usual form) and diamond Ge.", "A real form can lie above another if it is made at high pressure or temperature. DFT can also misrank two forms, as r²SCAN puts rutile above anatase, and hcp Co above bcc.", "r²SCAN puts the magnetic metals Cr, Fe and Co too low in energy beside many of their compounds, so one that has been made can seem unstable, most of all where that element is among its competing phases. In our tests, the formation energies of CoSb, Co₂P, Zr₂Co, HfCo₂, FeGe, FeSi and Cr₃Si lay about 0.1 to 0.2 eV per atom above measured ones, but those of Pt's alloys with Cr or Fe (CrPt₃, FePt, FePt₃ and Fe₃Pt) lay about as far below."], "values": {"formation_energy_eV_per_atom": -0.363, "energy_above_hull_meV_per_atom": 111, "cohesive_energy_eV_per_atom": 5.88, "band_gap_eV": 0.0, "states_at_fermi_level_per_eV_per_atom": 0.22, "unenhanced_sommerfeld_coefficient_mJ_per_K2_per_mol_of_atoms": 0.53, "density_g_per_cm3": 12.56, "volume_Å3_per_atom": 13.77, "magnetic_order": "none", "formation_energy_with_spin_orbit_eV_per_atom": -0.363, "band_gap_with_spin_orbit_eV": 0.0, "states_at_fermi_level_with_spin_orbit_per_eV_per_atom": 0.23, "dimensions_of_bonding": 3, "is_polar": false, "nearest_neighbours_Å": {"Co–Ge": 2.33, "Ta–Ge": 2.64}, "neighbours": {"Ta": "5 Ge (2 at 2.64, 1 at 2.65 and 2 at 2.68 Å), 6 Co (2 at 2.77, 1 at 2.79 and 3 at 2.96 Å) and 4 Ta (2 at 3.20 and 2 at 3.28 Å)", "Co": "4 Ge (2 at 2.33, 1 at 2.35 and 1 at 2.40 Å), 2 Co at 2.71 Å and 6 Ta (2 at 2.77, 1 at 2.79 and 3 at 2.96 Å) [distorted cuboctahedron]", "Ge": "4 Co (2 at 2.33, 1 at 2.35 and 1 at 2.40 Å) and 5 Ta (2 at 2.64, 1 at 2.65 and 2 at 2.68 Å)"}, "shortest_distances_of_other_pairs_Å": {"Ge–Ge": 3.65}, "lowest_mixture_of_other_formulas": [{"formula": "Ta6Co16Ge7", "space_group": "Fm-3m", "share_of_atoms": 0.46, "formation_energy_eV_per_atom": -0.208, "structure_is_from": "the Materials Project"}, {"formula": "Ta5Ge3", "space_group": "I4/mcm", "share_of_atoms": 0.381, "formation_energy_eV_per_atom": -0.418, "structure_is_from": "our own calculations"}, {"formula": "CoGe", "space_group": "Pnma", "share_of_atoms": 0.159, "formation_energy_eV_per_atom": -0.104, "structure_is_by_analogy": true}], "energy_above_that_mixture_meV_per_atom": -91}, "structure": {"cell": {"a": 6.278, "b": 3.718, "c": 7.081}, "sites": [["Ta", "4c", 0.0205, 0.25, 0.1832], ["Co", "4c", 0.1394, 0.25, 0.5634], ["Ge", "4c", 0.2695, 0.25, 0.8819]], "relaxed_in": "r²SCAN", "before_relaxation": {"source": "a calculated one from the Materials Project", "space_group": "Pnma", "cell": {"a": 6.284, "b": 3.719, "c": 7.081}, "sites": [["Ta", "4c", 0.0204, 0.25, 0.1832], ["Co", "4c", 0.1394, 0.25, 0.5636], ["Ge", "4c", 0.2697, 0.25, 0.8819]]}}, "notes_on_the_results": {"notes": ["The crystal lies 111 meV per atom above another structure of this formula, one from Alexandria in space group F-43m. That structure has a formation energy of −0.474 eV per atom and 15.1 Å³ per atom, and is listed with 3 atoms in its primitive cell. On its own mesh of k-points, that structure's gap is 1.4 eV in r²SCAN.", "The relaxed crystal is itself among the listed phases, one from the Materials Project, and the Materials Project or the COD lists a sample in its space group.", "No lower state came from starting with parallel or opposed spins.", "It has no gap, as the valence and conduction bands overlap, by at least 0.25 eV.", "With spin–orbit coupling it has no gap, as the valence and conduction bands overlap by at least 0.21 eV. Without it there is none, as they overlap by at least 0.25 eV. The two overlaps come from different k-points, so a change in them needn't all be the coupling's."]}, "run_times": {"relaxation_and_ground_state": ["r²SCAN single point, 11 runs: from 7 s (12 atoms, 192 k-points, light settings) to 2.9 min (24 atoms, 96 k-points, spin-polarised, light settings) on 4 vCPUs, summing to 7.7 min.", "r²SCAN relaxation (12 atoms, 224 k-points, 5 steps): 24 s on 4 vCPUs (Intel Xeon 6975P-C).", "r²SCAN single point with band energies, 4 runs (12 atoms, 280 k-points): from 12 s (bands at 10 k-points) to 65 s (bands at 741 k-points) on 4 vCPUs, summing to 1.9 min.", "r²SCAN single point with density of states (12 atoms, 108 k-points, 864-point k-mesh for the density of states): 23 s on 4 vCPUs (Intel Xeon Platinum 8488C).", "r²SCAN+SOC single point with density of states (12 atoms, 108 k-points, 864-point k-mesh for the density of states): 1.9 min on 4 vCPUs (Intel Xeon 6975P-C).", "r²SCAN+SOC single point with band energies (12 atoms, 108 k-points, bands at 14 k-points): 29 s on 4 vCPUs (Intel Xeon 6975P-C).", "Together these used 52 vCPU-minutes."]}}